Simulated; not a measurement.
{"formula": "GaS", "space_group": "P6_3/mmc", "property": "the gap and the moments in a hybrid functional", "method": {"name": "a hybrid functional, starting from the crystal as relaxed in r²SCAN+rVV10", "program": "dft", "settings": {"hybrid": "B3LYP"}, "run_in": "B3LYP", "as_run": ["The DFT code calculated the crystal as relaxed in r²SCAN+rVV10, with no atom moved, in B3LYP, which has 20% exact exchange at every range, with parameters fitted to molecules."], "in_general": "Bands and any moments are made self-consistent in the hybrid from the ground state's magnetic order, with atoms held and without spin–orbit coupling. The less a crystal screens, the more exact exchange it needs. In our tests against 125 nonmagnetic solids' measured gaps, HSE06 was mostly nearer where PBE0 gave under 5 eV, which averaged 0.5 too wide. PBE0 was nearer above. Beyond 6.5 eV both fell short. The DFT code gives the levels and the moments, and our own scripts find the band edges among them."}, "notes": ["The DFT code calculated the crystal as relaxed in r²SCAN+rVV10, with no atom moved, in B3LYP, which has 20% exact exchange at every range, with parameters fitted to molecules."], "structure": {"cell": {"a": 3.579, "c": 15.565}, "sites": [["Ga", "4f", "1/3", "2/3", 0.1717], ["S", "4f", "1/3", "2/3", 0.6029]], "relaxed_in": "r²SCAN+rVV10", "starting_structure": "a measured one from the Crystallography Open Database"}, "values": {"band_gap_by_B3LYP_in_eV": 2.87}, "notes_on_the_results": {"notes": ["Band gap (B3LYP): 2.87 eV, indirect, from Γ to M. The least direct gap is 3.02 eV, at Γ. r²SCAN+rVV10's own gap is 1.86 eV, and its least direct gap is 2.24 eV."]}, "run_times": {"this_calculation": ["B3LYP single point with band energies (8 atoms, 98 k-points, bands at 4 k-points): 51 s on 16 vCPUs (AMD EPYC)."]}}